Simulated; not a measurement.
{"property": "hyperfine couplings of a paramagnetic defect, as ESR and ENDOR would see them", "host": "β-Ga₂O₃", "formula": "Ga2O3", "defect": "Fe on a site of Ga next to N on a site of O", "symbol": "Fe_Ga–N_O", "charge": 1, "spin_S": "5/2", "lies_on": "site 2 of Ga's 2 kinds (6 O at a mean 2.00 Å in the crystal) and site 3 of O's 3 kinds (3 Ga at a mean 1.87 Å in the crystal)", "method": "Every coupling is calculated by DFT, and not measured, in the plane-wave PAW program VASP 6.6.1 (a patched build), with the tensors as in Szász, Hornos, Marsman and Gali (Phys. Rev. B 88, 075202). Each is under its method's name: the screened hybrid HSE06; DD-PBE0, an unscreened hybrid with a share of 1/ε∞ = 0.265 of exact exchange (with ε∞ from r²SCAN in our DFT code); the meta-GGA r²SCAN; or the GGA PBEsol. With less exact exchange a trapped carrier tends to spread further. The cell has 170 sites, on r²SCAN's lattice from our DFT code, with the Γ point alone, a cutoff of 405 eV and the PAW files Fe_pv, Ga_d_GW, N and O. The starting structure and the spin came from an earlier search over sites, shapes and spins, in r²SCAN and HSE06 in our DFT code. HSE06 relaxed it at that spin, aiming at forces under 0.05 eV/Å. Each method was then made self-consistent at that one structure and spin, from HSE06's orbitals. The contact term includes VASP's perturbative term for the core's polarisation at Fe, N and O, which VASP finds with a GGA's potential in every method. It leaves out the frozen core's polarisation at Ga. No zero-field splitting is given, since this method can't give one for spins on heavier atoms or on separate anions. The calculation is scalar-relativistic, with no spin–orbit coupling, and so has no g shift and no orbital term. It has no vibrations either. Nuclear spins, moments and abundances are from EasySpin's table, after Stone (IAEA INDC(NDS)-0658 and 0650).", "lab_check": "For transition-metal guests' own nuclei, the method missed its check against 28 measured couplings: HSE06's median error in a coupling's size was 39%, with 8 within 30%. DD-PBE0's was 39%, r²SCAN's 51% and PBEsol's 48%. Even the 16 d³ and d⁵ ions of V to Fe, which have little orbital moment, were all too small in size in HSE06, by 30 to 57%. The 5 d⁷ and d⁸ ions of Co, Ni and Cu, whose orbital term is left out, were all too large, by 15 to 216%. For nuclei other than transition-metal guests' own, the method passed its check against 73 measured couplings of 45 centres: HSE06's median error in a coupling's size was 7%, with 65 within 30%. DD-PBE0's was 7%, r²SCAN's 10% and PBEsol's 19%. HSE06's median error in 16 measured quadrupole couplings' sizes was 8%, and 58 of 71 centres had the point group of their source's model. Signs weren't checked, and many of the measured values were read from abstracts or from others' tables. Another 8 measured centres have no finished calculation.", "known_error": "In tests in HSE06 on a few centres, the largest coupling of the atom with the most spin changed by up to 7% in a cell twice as large (5 centres, in SiC, AlN, Si₃N₄ and HfO₂), by up to 3% with a higher cutoff and finer grids (9 centres), and by under 1% when relaxed further (10). In the first two of those tests, weaker couplings changed by up to 11% and 6%. All of those were at the Γ point. For five more centres in smaller cells of InGaZnO₄, In₂O₃ and ZnO, three of them at a mean-value point, the higher cutoff and finer grids changed none by over 4%. In narrower gaps the spin reaches further, and the errors are larger: for Se⁺ in Si, in PBEsol, 512 sites on a mesh changed the nearest Si's coupling by about 20%, and a weaker one by over a factor of two. Each PAW file was tested on a few small radicals or free ions, against all-electron X2C in PySCF in the same functional, with the coupling's operator by our own code. Each isotope below has VASP's error in a for the worst test with s-like spin, and for the worst with pure p or d spin, whose a comes from polarisation alone, where there was such a test. Those errors are percentages of the all-electron HSE06 value, and a positive one lies on the side away from zero. With p or d spin, much of r²SCAN's and PBEsol's difference from HSE06 in a is this error in the core's treatment, so b and the atoms' spins compare the functionals more fairly. The field gradients weren't tested in that way. Quadrupole couplings of B, Zn, Ga, Ge and In may be somewhat off. Searching 61 defects again, with three times the random moves, found a lower state at 7 of their 183 stable charges (4%).", "definitions": "Couplings are for H = S·A·I, with the state's whole spin S, and include the sign of the isotope's magnetic moment. The isotropic part a is the contact term. The axial part b is half of the dipolar principal value of largest size, so an axial tensor has a + 2b along its axis and a − b across it. At g = 2, 28.0 MHz splits a line by 1 mT. Vzz is the electric field gradient's principal value of largest size, and η is |Vxx − Vyy|/|Vzz|. In the methods other than HSE06, b and Vzz are from the principal values whose axes lie nearest to HSE06's. An atom's spin is the net spin, in electrons, of all the space that is nearer to it than to any other atom, so a vacancy's is shared among its neighbours. The parts by angular momentum are those within its PAW sphere, which misses much of a diffuse orbital and can take in some of a neighbour's. Places are in Å from the defect's middle. They and the axes are in the Cartesian frame of the primitive cell below. A small v is a vacancy.", "notes": ["Spin lies in the d shell of Fe. Except in high-spin d⁵ and octahedral d³, the missing orbital term can change its couplings by up to a factor of three, or even their sign."], "structure_in_HSE06": {"in_words": "One Fe lies on a 6-fold site of Ga, with 5 O at 1.94 to 2.13 Å and 1 N at 2.09 Å. One N lies 0.62 Å from a 3-fold site of O, with 1 O at 1.51 Å, 2 Ga at 1.96 Å and 1 Fe at 2.09 Å. Those two atoms are 2.09 Å apart.", "atoms_as_element_x_y_z_spin": ["Fe 1.04 0.00 -0.14 4.28", "N -1.04 0.00 0.14 0.10", "O -1.35 0.00 1.62 0.01", "O 1.25 1.53 -1.31 0.14", "O 1.25 -1.53 -1.31 0.14", "Ga -1.94 1.53 -0.67 0.00", "Ga -1.94 -1.53 -0.68 0.00", "O 2.92 0.00 0.56 0.10", "O 0.88 -1.58 1.28 0.07", "O 0.88 1.58 1.29 0.07"]}, "spin_on_all_atoms_by_element": {"HSE06": {"Fe": 4.28, "Ga": 0.04, "N": 0.1, "O": 0.59}, "DD-PBE0": {"Fe": 4.29, "Ga": 0.03, "N": 0.1, "O": 0.58}, "r²SCAN": {"Fe": 4.16, "Ga": 0.04, "N": 0.12, "O": 0.68}, "PBEsol": {"Fe": 4.01, "Ga": 0.07, "N": 0.13, "O": 0.79}}, "isotopes": {"⁵⁷Fe": {"I": "1/2", "γ/2π_MHz/T": 1.379, "natural_abundance_percent": 2.119, "tests_on_radicals": {"with pure d spin": {"all_electron_a_in_HSE06_MHz": -40.0, "VASP's_error_percent": {"HSE06": -3, "r²SCAN": 23, "PBEsol": 2}}}}, "¹⁴N": {"I": "1", "γ/2π_MHz/T": 3.078, "Q_barn": 0.02044, "natural_abundance_percent": 99.632, "tests_on_radicals": {"with s-like spin": {"all_electron_a_in_HSE06_MHz": 127, "VASP's_error_percent": {"HSE06": 2, "r²SCAN": 13, "PBEsol": 5}}, "with pure p spin": {"all_electron_a_in_HSE06_MHz": 26.2, "VASP's_error_percent": {"HSE06": 6, "r²SCAN": 67, "PBEsol": 22}}, "VASP's_error_in_b_in_HSE06_percent": 3}}, "¹⁷O": {"I": "5/2", "γ/2π_MHz/T": -5.774, "Q_barn": -0.0256, "natural_abundance_percent": 0.038, "tests_on_radicals": {"with s-like spin": {"all_electron_a_in_HSE06_MHz": -275, "VASP's_error_percent": {"HSE06": 3, "r²SCAN": 15, "PBEsol": 6}}, "with pure p spin": {"all_electron_a_in_HSE06_MHz": -58.8, "VASP's_error_percent": {"HSE06": 5, "r²SCAN": 69, "PBEsol": 19}}, "VASP's_error_in_b_in_HSE06_percent": 2}}, "⁶⁹Ga": {"I": "3/2", "γ/2π_MHz/T": 10.248, "Q_barn": 0.171, "natural_abundance_percent": 60.108, "tests_on_radicals": {"with s-like spin": {"all_electron_a_in_HSE06_MHz": 1783, "VASP's_error_percent": {"HSE06": -1, "r²SCAN": -3, "PBEsol": 0}}, "with pure p spin": {"all_electron_a_in_HSE06_MHz": -310, "VASP's_error_percent": {"HSE06": 22, "r²SCAN": 31, "PBEsol": 5}}, "VASP's_error_in_b_in_HSE06_percent": -2}}}, "about_the_shells": "No symmetry was imposed on the runs. The approximate point group has those of the crystal's operations that keep the nearby atoms within 0.07 Å (0.2 Å in a flexible network, if its bonds match), and the main spins and their couplings within 15%, in HSE06 or on a mesh if one was run. Spins and tensors are averaged over it, since the supercell and its k-point often have less symmetry than the defect. Where they split like nuclei by more than that, the group found is too low. A shell is the nuclei of one element that lie about as far from the defect's middle and whose principal values match within about 5% of the largest, by symmetry or by chance. Its values are their mean, and its place, neighbours and axis are those of one of them. Only the defect's own atoms, those with the most spin and the most strongly coupled are given, and none that lies nearly as close to the defect's image in the next cell. The values are for one frozen structure, whose spin can be gathered on fewer atoms than ESR finds. A real centre that hops or tunnels between like distortions shows their average, and one on another of the host's sites may differ.", "approximate_point_group": "Cs", "shells": [{"nucleus": "⁵⁷Fe", "count": 1, "role": "the defect's own and the one with the most spin in HSE06", "place_Å": "1.04 0.00 -0.14", "neighbours": "5 O at 1.94 to 2.13 Å and 1 N at 2.09 Å", "spin_on_each_atom": {"HSE06": 4.276, "DD-PBE0": 4.288, "r²SCAN": 4.158, "PBEsol": 4.011}, "spin_in_its_sphere_in_HSE06": {"s": 0.013, "p": 0.025, "d": 4.195}, "isotropic_a_MHz": {"HSE06": -20.4, "DD-PBE0": -20.7, "r²SCAN": -16.1, "PBEsol": -15.8}, "core's_part_of_a_in_HSE06_MHz": -29.6, "axial_b_MHz": {"HSE06": -0.27, "DD-PBE0": -0.26, "r²SCAN": -0.33, "PBEsol": -0.43}, "principal_values_in_HSE06_MHz": [-20.9, -20.2, -20.0], "axis_of_b_in_HSE06": "1.00 0.00 -0.03"}, {"nucleus": "¹⁴N", "count": 1, "role": "the defect's own", "place_Å": "-1.04 0.00 0.14", "from_the_nearest_atom_with_the_most_spin_Å": 2.09, "neighbours": "1 O at 1.51 Å, 2 Ga at 1.96 Å and 1 Fe at 2.09 Å", "spin_on_each_atom": {"HSE06": 0.102, "DD-PBE0": 0.1, "r²SCAN": 0.117, "PBEsol": 0.127}, "spin_in_its_sphere_in_HSE06": {"s": 0.014, "p": 0.066}, "isotropic_a_MHz": {"HSE06": 8.72, "DD-PBE0": 8.68, "r²SCAN": 10.2, "PBEsol": 10.0}, "core's_part_of_a_in_HSE06_MHz": -0.92, "axial_b_MHz": {"HSE06": 1.33, "DD-PBE0": 1.33, "r²SCAN": 1.41, "PBEsol": 1.36}, "principal_values_in_HSE06_MHz": [11.4, 7.64, 7.12], "axis_of_b_in_HSE06": "1.00 0.00 -0.01", "quadrupole_coupling_eQVzz/h_MHz": {"HSE06": 8.23, "DD-PBE0": 8.27, "r²SCAN": 8.18, "PBEsol": 7.61}, "η_in_HSE06": 0.06}, {"nucleus": "¹⁷O", "count": 2, "place_Å": "1.25 -1.53 -1.31", "from_the_nearest_atom_with_the_most_spin_Å": 1.94, "neighbours": "2 Ga at 1.83 to 1.95 Å and 1 Fe at 1.94 Å", "spin_on_each_atom": {"HSE06": 0.145, "DD-PBE0": 0.143, "r²SCAN": 0.166, "PBEsol": 0.19}, "spin_in_its_sphere_in_HSE06": {"s": 0.008, "p": 0.114}, "isotropic_a_MHz": {"HSE06": -13.7, "DD-PBE0": -13.7, "r²SCAN": -16.1, "PBEsol": -13.5}, "core's_part_of_a_in_HSE06_MHz": 3.81, "axial_b_MHz": {"HSE06": -2.08, "DD-PBE0": -2.09, "r²SCAN": -2.02, "PBEsol": -1.65}, "principal_values_in_HSE06_MHz": [-17.8, -13.6, -9.58], "quadrupole_coupling_eQVzz/h_MHz": {"HSE06": 4.05, "DD-PBE0": 4.05, "r²SCAN": 3.75, "PBEsol": 3.59}, "η_in_HSE06": 0.64}, {"nucleus": "¹⁷O", "count": 1, "place_Å": "2.92 0.00 0.56", "from_the_nearest_atom_with_the_most_spin_Å": 2.01, "neighbours": "3 Ga at 1.87 to 2.09 Å and 1 Fe at 2.01 Å", "spin_on_each_atom": {"HSE06": 0.104, "DD-PBE0": 0.103, "r²SCAN": 0.116, "PBEsol": 0.128}, "spin_in_its_sphere_in_HSE06": {"s": 0.007, "p": 0.083}, "isotropic_a_MHz": {"HSE06": -10.7, "DD-PBE0": -10.7, "r²SCAN": -12.2, "PBEsol": -10.3}, "core's_part_of_a_in_HSE06_MHz": 2.79, "axial_b_MHz": {"HSE06": -3.21, "DD-PBE0": -3.19, "r²SCAN": -3.41, "PBEsol": -3.38}, "principal_values_in_HSE06_MHz": [-17.1, -7.63, -7.29], "axis_of_b_in_HSE06": "0.92 0.00 0.39", "quadrupole_coupling_eQVzz/h_MHz": {"HSE06": -2.59, "DD-PBE0": -2.59, "r²SCAN": -2.51, "PBEsol": -2.55}, "η_in_HSE06": 0.19}, {"nucleus": "¹⁷O", "count": 2, "place_Å": "0.88 1.58 1.29", "from_the_nearest_atom_with_the_most_spin_Å": 2.13, "neighbours": "3 Ga at 1.82 to 2.06 Å and 1 Fe at 2.13 Å", "spin_on_each_atom": {"HSE06": 0.069, "DD-PBE0": 0.068, "r²SCAN": 0.077, "PBEsol": 0.084}, "spin_in_its_sphere_in_HSE06": {"s": 0.006, "p": 0.054}, "isotropic_a_MHz": {"HSE06": -9.48, "DD-PBE0": -9.47, "r²SCAN": -10.8, "PBEsol": -9.97}, "core's_part_of_a_in_HSE06_MHz": 1.79, "axial_b_MHz": {"HSE06": -2.67, "DD-PBE0": -2.66, "r²SCAN": -2.8, "PBEsol": -2.74}, "principal_values_in_HSE06_MHz": [-14.8, -6.86, -6.74], "axis_of_b_in_HSE06": "0.02 0.79 0.62", "quadrupole_coupling_eQVzz/h_MHz": {"HSE06": -2.88, "DD-PBE0": -2.88, "r²SCAN": -2.8, "PBEsol": -2.82}, "η_in_HSE06": 0.6}, {"nucleus": "⁶⁹Ga", "count": 2, "place_Å": "0.85 -1.53 -3.10", "from_the_nearest_atom_with_the_most_spin_Å": 3.34, "neighbours": "4 O at 1.83 to 1.86 Å", "spin_on_each_atom": {"HSE06": 0.006, "DD-PBE0": 0.006, "r²SCAN": 0.007, "PBEsol": 0.01}, "spin_in_its_sphere_in_HSE06": {"s": 0.002, "p": 0.003, "d": 0.002}, "isotropic_a_MHz": {"HSE06": 6.18, "DD-PBE0": 6.03, "r²SCAN": 8.02, "PBEsol": 11.0}, "axial_b_MHz": {"HSE06": 0.8, "DD-PBE0": 0.79, "r²SCAN": 0.85, "PBEsol": 0.97}, "principal_values_in_HSE06_MHz": [7.78, 5.64, 5.11], "axis_of_b_in_HSE06": "0.22 0.07 0.97", "quadrupole_coupling_eQVzz/h_MHz": {"HSE06": 15.8, "DD-PBE0": 15.8, "r²SCAN": 15.4, "PBEsol": 15.5}, "η_in_HSE06": 0.54}, {"nucleus": "⁶⁹Ga", "count": 2, "place_Å": "0.98 -3.07 -0.15", "from_the_nearest_atom_with_the_most_spin_Å": 3.07, "neighbours": "6 O at 1.93 to 2.07 Å", "spin_on_each_atom": {"HSE06": 0.003, "DD-PBE0": 0.003, "r²SCAN": 0.004, "PBEsol": 0.005}, "spin_in_its_sphere_in_HSE06": {"s": 0.001, "p": 0.001, "d": 0.001}, "isotropic_a_MHz": {"HSE06": 3.55, "DD-PBE0": 3.5, "r²SCAN": 4.63, "PBEsol": 6.97}, "axial_b_MHz": {"HSE06": 0.71, "DD-PBE0": 0.71, "r²SCAN": 0.72, "PBEsol": 0.76}, "principal_values_in_HSE06_MHz": [4.98, 2.98, 2.7], "axis_of_b_in_HSE06": "0.05 0.99 -0.13", "quadrupole_coupling_eQVzz/h_MHz": {"HSE06": 10.3, "DD-PBE0": 10.4, "r²SCAN": 9.85, "PBEsol": 9.67}, "η_in_HSE06": 0.25}, {"nucleus": "⁶⁹Ga", "count": 2, "place_Å": "-1.94 -1.53 -0.68", "from_the_nearest_atom_with_the_most_spin_Å": 3.39, "neighbours": "3 O at 1.83 to 1.86 Å and 1 N at 1.96 Å", "spin_on_each_atom": {"HSE06": 0.004, "DD-PBE0": 0.004, "r²SCAN": 0.005, "PBEsol": 0.008}, "spin_in_its_sphere_in_HSE06": {"s": 0.001, "p": 0.002, "d": 0.001}, "isotropic_a_MHz": {"HSE06": 2.81, "DD-PBE0": 2.67, "r²SCAN": 3.99, "PBEsol": 6.81}, "axial_b_MHz": {"HSE06": 0.56, "DD-PBE0": 0.55, "r²SCAN": 0.6, "PBEsol": 0.73}, "principal_values_in_HSE06_MHz": [3.93, 2.53, 1.99], "axis_of_b_in_HSE06": "0.63 0.73 0.25", "quadrupole_coupling_eQVzz/h_MHz": {"HSE06": -21.1, "DD-PBE0": -21.2, "r²SCAN": -20.4, "PBEsol": -20.2}, "η_in_HSE06": 0.87}], "agreement_between_methods": {"about": "Each is against HSE06. The overlap is 1 − Σ|s − s′|/Σ(|s| + |s′|) over all atoms, and is 1 where their spins are the same. The counts and the mean are over the shells above that have a principal value of 5 MHz or more in HSE06, and the mean is of the changes' sizes, in the principal value whose axis lies nearest to that of HSE06's largest. DD-PBE0 has nearly HSE06's share of exact exchange in this host, so their agreement is little test.", "DD-PBE0": {"overlap_of_the_atoms'_spins": 1.0, "shells_with_the_same_sign_of_a": "6 of 6", "same_strongest_shell": true, "mean_change_in_the_largest_principal_value_percent": 1}, "r²SCAN": {"overlap_of_the_atoms'_spins": 0.98, "shells_with_the_same_sign_of_a": "6 of 6", "same_strongest_shell": false, "mean_change_in_the_largest_principal_value_percent": 16}, "PBEsol": {"overlap_of_the_atoms'_spins": 0.95, "shells_with_the_same_sign_of_a": "6 of 6", "same_strongest_shell": false, "mean_change_in_the_largest_principal_value_percent": 18}}, "host_crystal": {"space_group": "C2/m", "primitive_cell_Å": ["0.0000 3.0398 0.0000", "-1.3888 0.0000 5.6410", "6.1283 -1.5199 0.0022"], "supercell_matrix": [[-2, -2, -1], [-4, 1, 0], [1, -1, -2]], "nearest_image_Å": 12.6}, "run_times": ["a rough start in PBEsol or PBEsol+U, an HSE06 relaxation, and the couplings in HSE06 and then in the three other methods, in VASP (170 atoms): 7,967 s on 32 vCPUs (Intel Xeon)."]}